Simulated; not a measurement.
{"formula": "Na4SiO4", "space_group": "P-1", "property": "band gap", "method": {"name": "HSE06, without phonons or spin–orbit coupling, but for the values that name the coupling", "program": "dft"}, "notes": ["Coordinates of k are in the reciprocal axes of the conventional cell."], "structure": {"cell": {"a": 5.554, "b": 5.561, "c": 8.387, "alpha": 71.81, "beta": 80.85, "gamma": 67.52}, "sites": [["Na", "2i", 0.2315, 0.4825, 0.0622], ["Na", "2i", 0.2362, 0.597, 0.67], ["Na", "2i", 0.2566, 0.2357, 0.4814], ["Na", "2i", 0.2665, 0.0457, 0.8901], ["Si", "2i", 0.2242, 0.843, 0.252], ["O", "2i", 0.0419, 0.15, 0.1479], ["O", "2i", 0.0414, 0.6534, 0.3061], ["O", "2i", 0.3537, 0.8466, 0.4129], ["O", "2i", 0.4638, 0.7089, 0.1255]], "relaxed_in": "r²SCAN", "starting_structure": "a calculated one from the Materials Project"}, "values": {"band_gap_eV": 5.04, "gap_type": "indirect", "valence_top_at": "zone-boundary point k = (0.5, 0, 0.5)", "conduction_bottom_at": "Γ", "least_direct_gap_eV": 5.13, "least_direct_gap_at": "Γ", "band_gap_with_spin_orbit_eV": 5.04}, "ground_state": {"method": "r²SCAN", "program": "dft", "energy_above_hull_meV_per_atom": 0, "band_gap_eV": 3.98, "magnetic_order": "none"}, "notes_on_the_results": {"notes": ["Spin–orbit coupling doesn't change the gap in r²SCAN on this structure, and so is taken not to change HSE06's."], "on_the_method": {"known_error": "In our tests on crystals other than halides to which it gave 4 to 6 eV, HSE06 missed 14 measured band gaps by 0.4 eV on average, nearly always too narrow, and 28 edges of absorption by as much, either way."}}, "run_times": {"this_property": ["HSE06 single point with band energies (18 atoms, 24 k-points, bands at 6 k-points): 19 s on 16 vCPUs (Intel Xeon).", "r²SCAN+SOC single point with band energies (18 atoms, 48 k-points, with a search for the band edges over many further k-points): 24 s on 16 vCPUs (AMD EPYC).", "Together these used 11 vCPU-minutes.", "Of these, the runs added for a study of the band edges with spin–orbit coupling (methods run: r²SCAN+SOC) used 6.4 vCPU-minutes.", "A calculation may also rest on runs that weren't added for it."]}}